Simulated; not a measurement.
{"formula": "Y2Cu4Zn5", "space_group": "Immm", "property": "electric field gradients and quadrupole couplings", "method": {"name": "r²SCAN", "program": "dft", "known_error": "In our tests on 74 crystals, 83 quadrupole couplings of various elements lay typically 10% from the measured ones, and within 25% four times in five, though small ones can be far off."}, "notes": ["The gradients are for atoms at rest. Vzz is the tensor's principal value of largest size. A coupling is the size of eQVzz/h, for the isotope's tabulated quadrupole moment Q (Stone, IAEA, INDC(NDS)-0833, 2021). A site's number counts its element's sites in the structure's order."], "caution": "Some of these results are doubtful; see the notes after them.", "structure": {"cell": {"a": 5.095, "b": 8.358, "c": 8.45}, "sites": [["Y", "4i", 0, 0, 0.2359], ["Cu", "8l", 0, 0.3354, 0.2553], ["Zn", "2b", 0, 0.5, 0.5], ["Zn", "8n", 0.2455, 0.2798, 0]], "relaxed_in": "r²SCAN", "starting_structure": "a calculated one from the Alexandria database"}, "values": {"sites": {"Y": {"Vzz_1e21_V_per_m2": 5.61, "asymmetry": 0.18}, "Cu": {"Vzz_1e21_V_per_m2": -2.15, "asymmetry": 0.26, "Vzz_axis": "towards a neighbouring Zn", "isotope": "63Cu", "quadrupole_coupling_size_MHz": 11.4, "highest_NQR_line_MHz": 5.78}, "Zn1": {"Vzz_1e21_V_per_m2": -7.72, "asymmetry": 0.28, "isotope": "67Zn", "quadrupole_coupling_size_MHz": 22.8, "highest_NQR_line_MHz": 6.74}, "Zn2": {"Vzz_1e21_V_per_m2": 6.59, "asymmetry": 0.51, "isotope": "67Zn", "quadrupole_coupling_size_MHz": 19.4, "highest_NQR_line_MHz": 5.57}}}, "ground_state": {"method": "r²SCAN", "program": "dft", "energy_above_hull_meV_per_atom": 84, "magnetic_order": "none"}, "notes_on_the_results": {"notes": ["By Löwdin's projections, Cu's d orbitals hold 9.76 electrons, and dxy + dx²−y² − (dxz + dyz)/2 − dz² is 0.00, with z along the axis of Vzz. These counts move charge from anions to cations, so they compare only between sites with like neighbours, and to about 0.03 electron. A positive imbalance makes Vzz more positive, but uneven p orbitals, which aren't counted, often outweigh it.", "At Y, Zn1 and Zn2, a coarser mesh of k-points may change the gradient by up to a quarter, or by 0.04 × 10²¹ V/m² where it is small."]}, "run_times": {"this_property": ["r²SCAN single point with electric field gradients (11 atoms, 1,215 k-points): 21 s on 16 vCPUs (AMD EPYC).", "r²SCAN single point with electric field gradients (11 atoms, 500 k-points): 38 s on 4 vCPUs (AMD EPYC).", "r²SCAN single point (11 atoms, 500 k-points): 55 s on 4 vCPUs (AMD EPYC).", "Together these used 12 vCPU-minutes."]}}